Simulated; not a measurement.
{"formula": "MgFe6Sn6", "space_group": "P6/mmm", "property": "magnetocrystalline anisotropy and orbital moments", "method": {"name": "r²SCAN with spin–orbit coupling, in the projected form, by second variation, summed by tetrahedra, without the spins' canting", "program": "dft", "known_error": "On 20 ferromagnetic metals in our tests, given their measured structures and orders, it had the measured easy direction for 16 and the anisotropy constant within a factor of two for 10, but another order can reverse its sign. r²SCAN has no unique form for spins that can tilt. On 60 random magnets with small cells, in the DFT code but with smearing, older PAW data and coarser k-meshes, the spin–orbit part in its multicollinear form, which we trust less, differed from the projected form's by a median of 21%, and had the other sign for 6."}, "notes": ["The anisotropy is for 0 K, and includes the dipolar energy. We haven't tested the orbital moments against measurements.", "An element's sites are numbered as they come in the structure.", "The remaining notes are on the crystal's structure and ground state.", "r²SCAN puts the magnetic metals Cr, Fe and Co too low in energy beside many of their compounds, so one that has been made can seem unstable, most of all where that element is among its competing phases. r²SCAN puts grey tin, the reference for Sn, about 0.1 eV per atom too far below white tin, the metal (against the real difference in Mehl et al., arXiv:2010.07168). So a metal's formation energy can be about 0.1 eV too high for each Sn atom, as our fit to measured intermetallics also finds, with a wide scatter. That changes its energy above the hull only where elemental Sn is a competing phase.", "r²SCAN can give a metal moments that are too large, or that the real one lacks, and can choose the wrong order."], "values": {"anisotropy_constant_MJ_per_m3": -1.12, "anisotropy_energy_meV_per_magnetic_atom": -0.26, "easy_plane_at_right_angles_to": "c", "direction_is_clear_of_the_k_point_error": true, "orbital_moments_μB": {"spins along c": {"Fe": 0.077, "Sn3": 0.003}, "spins along a": {"Fe": 0.075, "Sn3": 0.006}}}, "structure": {"cell": {"a": 5.376, "c": 8.922}, "sites": [["Mg", "1a", 0, 0, 0], ["Fe", "6i", 0.5, 0, 0.2469], ["Sn", "2c", "1/3", "2/3", 0], ["Sn", "2d", "1/3", "2/3", 0.5], ["Sn", "2e", 0, 0, 0.3307]], "relaxed_in": "r²SCAN", "starting_structure": "a guess, made by putting other elements into another crystal's structure, and relaxing or resizing it with learned potentials"}, "ground_state": {"method": "r²SCAN", "program": "dft", "energy_above_hull_meV_per_atom": 97, "magnetic_order": "antiferromagnetic"}, "notes_on_the_results": {"notes": ["In the calculated order, spins are parallel out to 2.69 Å, and opposed in all of the Fe–Fe pairs at 4.41 Å and in all at 4.52 Å. The real crystal's pattern can be another.", "Spin–orbit coupling is added to the collinear state by second variation. In r²SCAN the spin moments within atomic spheres are Fe ±2.69, Sn3 ±0.03 μB.", "The spins lie in the plane at right angles to c. Along c they cost 0.260 meV per magnetic atom more, so K = −1.12 MJ/m³, to within about 0.06 from the k-points and how they are summed.", "In meV per magnetic atom, the energy along a less that along c is made of −0.172 from spin–orbit coupling in second variation with smearing, +0.018 from removing the smearing and −0.106 from the dipolar fields between the atoms (without a sample's shape). Half the change in each element's spin–orbit energy is Mg +0.000, Fe +0.111, Sn −0.280. That splits what two elements cause together equally between them, and would add up to the first part if second order were exact.", "Orbital moments are means over a site's atoms, projected on orthogonalised (Löwdin) atomic orbitals, in second variation, and positive where parallel to the atom's spin.", "The dipolar part is summed over the spin density of the run without spin–orbit coupling. It leaves out each atom's field on itself, taking an atom to be all the points that lie nearest to it.", "In its projected form, r²SCAN sees the spin density only along the direction that is being tested, so a tilt of the spins away from that direction has no exchange field. Symmetry lets the spins cant when they lie along some of these directions. The projected form leaves out the energy of that canting, which can exceed the whole anisotropy, and reverse its sign.", "The finest k-mesh has 1,960 points. The directions' energies are summed on it by tetrahedra, which have no smearing but converge more slowly with the k-mesh. The density, the spin and orbital moments and the elements' shares have a Gaussian smearing of 0.1 eV. The PAW data and the cutoff, of 561 eV, are the defaults of the DFT code."]}, "run_times": {"this_property": ["r²SCAN single point (13 atoms, 245 k-points, spin-polarised): 44 s on 4 vCPUs (Intel Xeon).", "NumPy and SciPy, dipolar sum over the spin density: 10 s on 4 vCPUs (Intel Xeon).", "r²SCAN single point with force-theorem magnetic anisotropy, continued from the converged state (13 atoms, 245 k-points, 1,960-point k-mesh for the non-self-consistent bands, spin-polarised): 7.1 min on 4 vCPUs (Intel Xeon).", "Together these used 32 vCPU-minutes."]}}